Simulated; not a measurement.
{"formula": "ErCuW2O8", "space_group": "P-1", "property": "orbital make-up of the electronic states", "method": {"name": "r²SCAN, with Löwdin's projections of the states", "program": "our DFT code", "known_error": "In our tests on 61 crystals, our DFT code and VASP agreed within 0.05 eV on a centre and 1 point on a share nine times in ten, but another choice of orbitals often changes a share by 10 to 60% of itself, and typically moves a centre by 0.1 eV, or by 0.3 for an early metal's d and 0.7 for a metal's p."}, "notes": ["Our DFT code projects the states on free atoms' orbitals, made orthogonal by Löwdin's method, and our own script averages over energy, so counts and shares are approximate.", "A shell's centre is the mean energy of the middle 80% of its filled states, over all its element's atoms, and its marks are the means around their 10% and 90% points. Its count includes its share of the bonds, so a formally empty shell has one too.", "What a shell has below the lowest energy that is counted, as in the 2s bands of N, O and F, is left out, so its count can be short.", "Energies are from the valence-band top, and states are counted down to −12 eV. A shell may have gaps between its marks, so its centre is a mean and needn't be a level. Weight in a distant band can pull a mark far out, and the centre too.", "The shares of the highest filled and the lowest empty state are means over any states that are degenerate with them. Those within 0.3 eV can differ, since a flatter band nearby can outweigh that state.", "The rest of the states lies in shells that aren't named, such as most elements' outer s, or in no orbital, as between the atoms. Most metals' empty p shells aren't projected on, so their neighbours' counts and shares take in part of that weight.", "The d shell of Er is wide enough to take in part of the neighbours' states, so its weight in the filled states can be too high.", "These states are calculated without spin–orbit coupling, which would split W 5d.", "The remaining notes are on the crystal's structure and ground state.", "Er is calculated as trivalent, with its 4f electrons held in the core, so their moment and levels are left out. Its PAW file is pslibrary's, regenerated with an added f projector that was set by agreement with VASP.", "r²SCAN binds monovalent Cu in oxides too weakly against divalent Cu and the metal, by about 0.1 eV for each Cu atom in our test against measurement. So it makes Cu₂O unstable against CuO and Cu, though the real one is stable.", "r²SCAN puts Cu's and Ag's filled d levels too high, so such a compound's gap is typically 0.8 to 1.5 eV too narrow, and can close.", "The ground state's values with spin–orbit coupling are our DFT code's without it, plus the changes that VASP finds in r²SCAN, since our DFT code can't add it with our PAW files that hold 4f electrons in the core."], "caution": "The crystal's structure or ground state is in some doubt; see the notes after the results.", "values": {"filled_shells": {"Er 5d": {"electrons_per_atom": 1.1, "centre_eV": -5.58, "lower_mark_eV": -7.5, "upper_mark_eV": -3.6}, "Cu 3d": {"electrons_per_atom": 9.6, "centre_eV": -0.83, "lower_mark_eV": -2.7, "upper_mark_eV": -0.3}, "W 5d": {"electrons_per_atom": 3.1, "centre_eV": -6.5, "lower_mark_eV": -7.8, "upper_mark_eV": -4.0}, "O 2p": {"electrons_per_atom": 4.9, "centre_eV": -4.94, "lower_mark_eV": -7.4, "upper_mark_eV": -3.2}}, "shares_within_0.3_eV_of_the_valence_band_top_percent": {"Cu 3d": 69, "O 2p": 13, "W 5d": 5, "the rest": 12}, "shares_within_0.3_eV_of_the_conduction_band_bottom_percent": {"W 5d": 66, "O 2p": 20, "Er 5d": 7, "Cu 3d": 1, "the rest": 5}, "shares_of_the_highest_filled_state_percent": {"Cu 3d": 65, "O 2p": 19, "W 5d": 2, "the rest": 13}, "shares_of_the_lowest_empty_state_percent": {"W 5d": 69, "O 2p": 17, "Er 5d": 9, "the rest": 4}}, "structure": {"cell": {"a": 5, "b": 5.997, "c": 5.982, "alpha": 109.71, "beta": 91.67, "gamma": 113.66}, "sites": [["Er", "1a", 0, 0, 0], ["Cu", "1f", 0.5, 0, 0.5], ["W", "2i", 0.2437, 0.4808, 0.6731], ["O", "2i", 0.0054, 0.2538, 0.7901], ["O", "2i", 0.0334, 0.6953, 0.6705], ["O", "2i", 0.4554, 0.2955, 0.525], ["O", "2i", 0.4869, 0.2628, 0.0689]], "relaxed_in": "r²SCAN", "starting_structure": "a calculated one from the Materials Project"}, "ground_state": {"method": "r²SCAN", "program": "our DFT code", "energy_above_hull_meV_per_atom": 23, "magnetic_order_without_4f_moments": "none"}, "notes_on_the_results": {"notes": ["The remaining notes are on the crystal's structure and ground state.", "Another structure of this formula, one from the Materials Project in space group P2/c, lies 9 meV per atom below the crystal."]}, "run_times": {"this_property": ["Our DFT code, r²SCAN single point with density of states (12 atoms, 150 k-points, 1,430-point k-mesh for the density of states): 42 s on 16 vCPUs (AMD EPYC)."]}}